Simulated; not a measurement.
{"formula": "Zr2TiIn3", "space_group": "Cmmm", "property": "relaxed structure and formation energy", "method": {"name": "r²SCAN", "program": "dft", "known_error": "On alloys and other crystals with few anions or none in our tests, it missed measured formation enthalpies by 0.05 eV per atom and volumes by 1.5% on average. Its competing phases and elements may have used any of our builds. Put on one zero, their energies agreed within 0.13 meV per atom in nine of ten, but about one magnetic run in fifty ended in another state."}, "notes": ["A learned potential took the relaxation's first steps, and DFT finished it. No distortion of lower symmetry was looked for, except any that an order of spins or orbitals brings, so the crystal may be unstable against one.", "The hull is built from a list of measured and predicted phases of these elements, in the same method. Most of those were relaxed by a learned potential and then loosely by DFT, which in a few left the potential's cell as it was.", "In our tests the cohesive energies of 22 transition metals missed by 0.4 eV per atom on average, and a compound carries its elements' errors in proportion.", "The states at the Fermi level are averaged over about 0.1 eV.", "A label such as In1 counts that element's sites, in the structure's order.", "The formation energy is relative to ω-Zr (lower in r²SCAN than its usual form), ω-Ti (lower in r²SCAN than its usual form) and tetragonal In.", "Our list of phases has no other structure of this formula, so none was compared.", "r²SCAN can give a metal moments that are too large, or that the real one lacks, and can choose the wrong order."], "values": {"formation_energy_eV_per_atom": -0.387, "energy_above_hull_meV_per_atom": 0, "cohesive_energy_eV_per_atom": 4.26, "band_gap_eV": 0.0, "states_at_fermi_level_per_eV_per_atom": 0.54, "unenhanced_sommerfeld_coefficient_mJ_per_K2_per_mol_of_atoms": 1.28, "density_g_per_cm3": 7.54, "volume_Å3_per_atom": 21.11, "magnetic_order": "antiferromagnetic", "kind_of_order_is_decided_in_this_method": true, "net_moment_μB_per_formula_unit": 0.0, "dimensions_of_bonding": 3, "is_polar": false, "nearest_neighbours_Å": {"Zr–Ti": 3.05, "In–In": 3.06}, "neighbours": {"Zr": "2 Ti at 3.05 Å, 8 In (2 at 3.08, 4 at 3.11 and 2 at 3.17 Å) and 2 Zr at 3.15 Å [cuboctahedron]", "Ti": "4 Zr at 3.05 Å and 8 In (4 at 3.09 and 4 at 3.11 Å) [cuboctahedron]", "In1": "4 In at 3.06 Å, 4 Zr at 3.08 Å and 4 Ti at 3.11 Å [cuboctahedron]", "In2": "4 In (2 at 3.06 and 2 at 3.13 Å), 2 Ti at 3.09 Å and 6 Zr (4 at 3.11 and 2 at 3.17 Å) [cuboctahedron]"}, "lowest_mixture_of_other_formulas": [{"formula": "ZrTiIn2", "space_group": "P4/mmm", "share_of_atoms": 0.667, "formation_energy_eV_per_atom": -0.361, "structure_is_from": "Alexandria"}, {"formula": "ZrIn", "space_group": "P4/mmm", "share_of_atoms": 0.333, "formation_energy_eV_per_atom": -0.434, "structure_is_from": "the Materials Project"}], "energy_above_that_mixture_meV_per_atom": -1}, "structure": {"cell": {"a": 4.362, "b": 13.08, "c": 4.44}, "sites": [["Zr", "4i", 0, 0.3371, 0], ["Ti", "2a", 0, 0, 0], ["In", "2c", 0.5, 0, 0.5], ["In", "4j", 0, 0.1642, 0.5]], "relaxed_in": "r²SCAN", "before_relaxation": {"source": "a calculated one from the Alexandria database", "space_group": "Cmmm", "cell": {"a": 4.377, "b": 13.119, "c": 4.429}, "sites": [["Zr", "4i", 0, 0.3373, 0], ["Ti", "2a", 0, 0, 0], ["In", "2c", 0.5, 0, 0.5], ["In", "4j", 0, 0.1637, 0.5]]}}, "notes_on_the_results": {"notes": ["The relaxed crystal is itself among the listed phases, one from Alexandria."]}, "run_times": {"relaxation_and_ground_state": ["The learned potential PET-MAD, first guess at the structure, which DFT may not use (6 atoms): 14 s on 4 vCPUs (AMD EPYC).", "r²SCAN single point, 10 runs: from 7 s (6 atoms, 240 k-points, light settings) to 40 s (6 atoms, 672 k-points, spin-polarised) on 4 vCPUs (AMD EPYC), summing to 3.1 min.", "r²SCAN single point, 3 runs (12 atoms, spin-polarised): from 11 s (144 k-points, light settings) to 15 s (400 k-points) on 16 vCPUs (AMD EPYC), summing to 39 s.", "r²SCAN relaxation, 3 runs (spin-polarised): from 14 s (6 atoms, 288 k-points, 5 steps) to 23 s (12 atoms, 400 k-points, 4 steps) on 16 vCPUs (AMD EPYC), summing to 54 s.", "r²SCAN single point with band energies (12 atoms, 400 k-points, bands at 166 k-points, spin-polarised): 35 s on 16 vCPUs (AMD EPYC).", "Together these used 48 vCPU-minutes."]}}